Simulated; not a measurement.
{"formula": "CdIn2Te4", "space_group": "I-4", "property": "formation and cohesive energy", "units": {"formation energy": "eV per atom", "cohesive energy": "eV per atom"}, "notes": ["The measured volume is a single paper's, mostly at room temperature, and other papers' can differ from it by 1 or 2%.", "These energies are for 0 K, without zero-point motion, and without spin–orbit coupling unless their method names it.", "The starting structure is a measured one from the Crystallography Open Database, with 7 atoms in the primitive cell.", "A method without structure_from relaxed the crystal itself. Its time sums all of its runs on this crystal, with any search of magnetic orders. A method with structure_from starts from that ground state, whose runs its time leaves out, and so does one with relaxed_again_from, which then relaxes the crystal by its own method. Runs on elements and free atoms, which many crystals share, are mostly left out too. Machines differ, so like runs' times can differ severalfold. K-points are counted before symmetry."], "calculated": {"the local density approximation": [{"method": "LDA", "program": "our DFT code", "notes": ["Its PAW files were made for PBE, and in tests two programs' LDA formation energies typically differed by 0.01 eV per atom, and by 0.02 in oxides."], "values": {"formation energy": -0.312}, "volume_above_measured_percent": -2.7, "vCPU_hours": 0.12, "longest_run": "Our DFT code, LDA single point with band energies (7 atoms, 5×5×5 k-mesh, bands at 80 k-points): 26 s on 4 vCPUs (Intel Xeon)"}], "GGAs": [{"method": "AM05", "program": "VASP 6.6.1", "values": {"formation energy": -0.346}, "volume_above_measured_percent": 4.2}, {"method": "BLYP", "program": "our DFT code", "values": {"formation energy": -0.459}, "volume_above_measured_percent": 19.7, "vCPU_hours": 0.11, "longest_run": "Our DFT code, BLYP single point with band energies (7 atoms, 75 k-points, bands at 80 k-points): 27 s on 4 vCPUs (Intel Xeon)"}, {"method": "PBE", "program": "VASP 6.6.1", "values": {"formation energy": -0.382}, "volume_above_measured_percent": 9.2}, {"method": "PBE", "program": "our DFT code", "values": {"formation energy": -0.384}, "volume_above_measured_percent": 9.2, "vCPU_hours": 0.1, "longest_run": "Our DFT code, PBE single point with band energies (7 atoms, 5×5×5 k-mesh, bands at 80 k-points): 27 s on 4 vCPUs (Intel Xeon)"}, {"method": "PBEsol", "program": "our DFT code", "values": {"formation energy": -0.322}, "volume_above_measured_percent": 1.1, "vCPU_hours": 0.12, "longest_run": "Our DFT code, PBEsol single point with band energies (7 atoms, 5×5×5 k-mesh, bands at 80 k-points): 22 s on 4 vCPUs (Intel Xeon)"}, {"method": "PBEsol", "program": "VASP 6.6.1", "values": {"formation energy": -0.319}, "volume_above_measured_percent": 1.2}, {"method": "revPBE", "program": "our DFT code", "values": {"formation energy": -0.418}, "volume_above_measured_percent": 14.7, "vCPU_hours": 0.12, "longest_run": "Our DFT code, revPBE single point with band energies (7 atoms, 75 k-points, bands at 80 k-points): 23 s on 4 vCPUs (Intel Xeon)"}, {"method": "RPBE", "program": "our DFT code", "values": {"formation energy": -0.417}, "volume_above_measured_percent": 16.8, "vCPU_hours": 0.12, "longest_run": "Our DFT code, RPBE single point with band energies (7 atoms, 75 k-points, bands at 80 k-points): 22 s on 4 vCPUs (Intel Xeon)"}], "GGAs with dispersion forces": [{"method": "BEEF-vdW", "program": "VASP 6.6.1", "values": {"formation energy": -0.384}, "volume_above_measured_percent": 11.5}, {"method": "optB86b-vdW", "program": "VASP 6.6.1", "values": {"formation energy": -0.322}, "volume_above_measured_percent": 3.7}, {"method": "optB88-vdW", "program": "VASP 6.6.1", "values": {"formation energy": -0.352}, "volume_above_measured_percent": 6.1}, {"method": "PBE+D3", "program": "our DFT code", "values": {"formation energy": -0.311}, "volume_above_measured_percent": 1.7, "vCPU_hours": 0.11, "longest_run": "Our DFT code, PBE+D3 single point with band energies (7 atoms, 5×5×5 k-mesh, bands at 80 k-points): 22 s on 4 vCPUs (Intel Xeon)"}, {"method": "rev-vdW-DF2", "program": "VASP 6.6.1", "values": {"formation energy": -0.327}, "volume_above_measured_percent": 4.3}, {"method": "revPBE+D3", "program": "our DFT code", "values": {"formation energy": -0.278}, "volume_above_measured_percent": -0.3, "vCPU_hours": 0.12, "longest_run": "Our DFT code, revPBE+D3 single point with band energies (7 atoms, 5×5×5 k-mesh, bands at 80 k-points): 21 s on 4 vCPUs (Intel Xeon)"}, {"method": "rVV10", "program": "VASP 6.6.1", "values": {"formation energy": -0.333}, "volume_above_measured_percent": 7.8}, {"method": "vdW-DF-cx", "program": "VASP 6.6.1", "values": {"formation energy": -0.297}, "volume_above_measured_percent": 1.7}, {"method": "vdW-DF2", "program": "VASP 6.6.1", "values": {"formation energy": -0.387}, "volume_above_measured_percent": 18.3}, {"method": "vdW-DF3-opt2", "program": "VASP 6.6.1", "values": {"formation energy": -0.319}, "volume_above_measured_percent": 3.4}], "meta-GGAs": [{"method": "LAK", "program": "VASP 6.6.1", "values": {"formation energy": -0.559}, "volume_above_measured_percent": 13.5}, {"method": "MS2", "program": "VASP 6.6.1", "values": {"formation energy": -0.352}, "volume_above_measured_percent": 3.9}, {"method": "revTPSS", "program": "VASP 6.6.1", "notes": ["In our tests this functional took one or more elements, which it isn't run on, to energies that seem too low by over 0.1 eV per atom. A compound could do the same."], "values": {"formation energy": -0.325}, "volume_above_measured_percent": 4.5}, {"method": "r²SCAN", "program": "our DFT code", "values": {"formation energy": -0.512, "cohesive energy": 2.65}, "volume_above_measured_percent": 6.6, "vCPU_hours": 0.12, "longest_run": "Our DFT code, r²SCAN single point with band energies (7 atoms, 36 k-points, bands at 49 k-points): 15 s on 4 vCPUs (AMD EPYC)"}, {"method": "r²SCAN", "program": "VASP 6.6.1", "values": {"formation energy": -0.513, "cohesive energy": 2.64}, "volume_above_measured_percent": 6.6}, {"method": "r²SCAN", "program": "ABINIT 10.8.3", "values": {"formation energy": -0.513}, "volume_above_measured_percent": 6.5}, {"method": "r²SCAN+D3", "program": "our DFT code", "values": {"formation energy": -0.484}, "volume_above_measured_percent": 3.8, "vCPU_hours": 0.097, "longest_run": "Our DFT code, r²SCAN+D3 single point with band energies (7 atoms, 36 k-points, bands at 49 k-points): 18 s on 4 vCPUs (Intel Xeon)"}, {"method": "r²SCAN+D4", "program": "our DFT code", "values": {"formation energy": -0.495}, "volume_above_measured_percent": 4.6, "vCPU_hours": 0.092, "longest_run": "Our DFT code, r²SCAN+D4 single point with band energies (7 atoms, 36 k-points, bands at 49 k-points): 18 s on 4 vCPUs (Intel Xeon)"}, {"method": "r²SCAN+rVV10", "program": "our DFT code", "values": {"formation energy": -0.474, "cohesive energy": 2.85}, "volume_above_measured_percent": 3.4, "vCPU_hours": 0.12, "longest_run": "Our DFT code, r²SCAN+rVV10 relaxation (7 atoms, 36 k-points, 5 steps): 21 s on 4 vCPUs (Intel Xeon Platinum 8488C)"}, {"method": "SCAN", "program": "VASP 6.6.1", "values": {"formation energy": -0.428}, "volume_above_measured_percent": 5.1}, {"method": "r²SCAN+rVV10, corrected for spin–orbit coupling", "program": "our DFT code", "structure_from": "r²SCAN+rVV10", "spin_orbit_shift_from": {"formation energy": "r²SCAN+rVV10+SOC in our DFT code"}, "values": {"formation energy": -0.468}, "vCPU_hours": 0.12, "longest_run": "Our DFT code, r²SCAN+rVV10+SOC single point with band energies (7 atoms, 32 k-points, bands at 8 k-points): 27 s on 4 vCPUs (Intel Xeon 6975P-C)"}, {"method": "r²SCAN, corrected for spin–orbit coupling", "program": "our DFT code", "structure_from": "r²SCAN", "spin_orbit_shift_from": {"formation energy": "r²SCAN+SOC in our DFT code"}, "values": {"formation energy": -0.507}, "vCPU_hours": 0.054, "longest_run": "Our DFT code, r²SCAN+SOC single point with band energies (7 atoms, 3×3×3 k-mesh, bands at 8 k-points): 17 s on 4 vCPUs (AMD EPYC)"}], "hybrid functionals": [{"method": "B3LYP", "program": "our DFT code", "values": {"formation energy": -0.556}, "volume_above_measured_percent": 14.7, "vCPU_hours": 0.44, "longest_run": "Our DFT code, B3LYP single point with band energies (7 atoms, 4×4×4 k-mesh, bands at 1 k-point): 39 s on 16 vCPUs (AMD EPYC)"}, {"method": "HSE06", "program": "our DFT code", "values": {"formation energy": -0.507}, "volume_above_measured_percent": 6.8, "vCPU_hours": 0.72, "longest_run": "Our DFT code, HSE06 single point with band energies (7 atoms, 75 k-points, bands at 4 k-points): 76 s on 16 vCPUs (Intel Xeon)"}, {"method": "HSE06", "program": "VASP 6.6.1", "values": {"formation energy": -0.514}, "volume_above_measured_percent": 6.4}, {"method": "HSE06+D3", "program": "our DFT code", "values": {"formation energy": -0.424}, "volume_above_measured_percent": -1.7, "vCPU_hours": 0.51, "longest_run": "Our DFT code, r²SCAN+rVV10 single point with band energies (7 atoms, 36 k-points, bands at 62 k-points): 51 s on 4 vCPUs (AMD EPYC 7R43)"}, {"method": "HSEsol", "program": "our DFT code", "values": {"formation energy": -0.471}, "volume_above_measured_percent": 1.5, "vCPU_hours": 1.7, "longest_run": "Our DFT code, HSEsol relaxation (7 atoms, 3×3×3 k-mesh, 5 steps): 4.5 min on 16 vCPUs (AMD EPYC)"}, {"method": "PBE0", "program": "our DFT code", "values": {"formation energy": -0.525}, "volume_above_measured_percent": 6.4, "vCPU_hours": 0.99, "longest_run": "Our DFT code, PBE0 single point with band energies (7 atoms, 75 k-points, bands at 4 k-points): 2.7 min on 16 vCPUs (Intel Xeon)"}, {"method": "r²SCAN0", "program": "our DFT code", "values": {"formation energy": -0.61}, "volume_above_measured_percent": 5.3, "vCPU_hours": 1.1, "longest_run": "Our DFT code, r²SCAN0 single point with band energies (7 atoms, 75 k-points, bands at 4 k-points): 2.9 min on 16 vCPUs (Intel Xeon)"}, {"method": "r²SCANh", "program": "our DFT code", "values": {"formation energy": -0.554}, "volume_above_measured_percent": 6.2, "vCPU_hours": 0.43, "longest_run": "Our DFT code, r²SCANh single point with band energies (7 atoms, 75 k-points, bands at 4 k-points): 45 s on 16 vCPUs (AMD EPYC)"}, {"method": "HSE06, corrected for spin–orbit coupling", "program": "our DFT code", "structure_from": "HSE06", "spin_orbit_shift_from": {"formation energy": "r²SCAN+SOC in our DFT code"}, "values": {"formation energy": -0.501}, "vCPU_hours": 0.42, "longest_run": "Our DFT code, HSE06+SOC single point (7 atoms, 16 k-points): 75 s on 16 vCPUs (Intel Xeon)"}]}, "without_a_value": [{"methods": ["r²SCAN-L in VASP"], "why": "Our set-up doesn't run it."}, {"methods": ["OFR2 in VASP"], "why": "Our set-up doesn't run it."}], "notes_on_the_results": {"notes_on_several_methods": [{"methods": ["PBE+D3", "revPBE+D3", "rVV10", "r²SCAN+D3", "r²SCAN+D4", "HSE06+D3"], "note": "Its formation energy is from hcp Cd (space group P6_3/mmc), fcc In (space group Fm-3m, not its usual form) and trigonal Te (space group P3_121)."}]}}